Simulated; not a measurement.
{"formula": "Ba2SrPd9", "space_group": "R-3m", "property": "magnetic ground state among collinear orders", "method": {"name": "r²SCAN", "program": "dft", "known_error": "On metals with no moment on V to Ni or in an f shell in our tests, it told rightly whether a magnet has a net moment or is an antiferromagnet in 4 of 7, gave moments to 7 of 18 that have no magnetic order, and made weak magnets' moments several times too large. Its competing phases and elements may have used any of our builds. Put on one zero, their energies agreed within 0.13 meV per atom in nine of ten, but about one magnetic run in fifty ended in another state."}, "notes": ["The moments are spins alone, and a site's is that within a sphere whose radius is about 0.4 of its atom's shortest bond.", "A label such as Pd1 counts that element's sites, in the structure's order."], "caution": "Some of these results are doubtful; see the notes after them.", "values": {"magnetic_order": "ferromagnetic", "kind_of_order_is_decided_in_this_method": false, "net_moment_μB_per_formula_unit": 0.69, "magnetisation_T": 0.033, "site_moments_μB": {"Pd1": 0.06, "Pd2": 0.11, "Pd3": 0.08}, "spin_polarisation_at_fermi_level_percent": -18, "list_of_orders": [{"order": "parallel spins", "energy_meV_per_magnetic_atom": -1.0}, {"order": "no moments", "energy_meV_per_magnetic_atom": 0}]}, "structure": {"cell": {"a": 5.52, "c": 27.337}, "sites": [["Ba", "6c", 0, 0, 0.1394], ["Sr", "3a", 0, 0, 0], ["Pd", "3b", 0, 0, 0.5], ["Pd", "6c", 0, 0, 0.3325], ["Pd", "18h", 0.1666, 0.8334, 0.2523]], "relaxed_in": "r²SCAN", "starting_structure": "a calculated one from the Alexandria database"}, "ground_state": {"method": "r²SCAN", "program": "dft", "energy_above_hull_meV_per_atom": 13}, "notes_on_the_results": {"notes": ["By their coarse meshes of k-points, the list's energies can be several meV off.", "The polarisation is averaged over about 0.1 eV, and is negative since it favours the minority spin.", "The magnetic order is undecided, since the lowest states are too close to rank with confidence. One of them has no moments, and the values are for another. DFT often gives a metal weak moments that the real one lacks, so this one's may not be real.", "This is the lowest state found from eight collinear starts. The list's distances and energies, per Pd, are from rougher runs with fewer k-points, on the structure relaxed from parallel spins. With the full k-points, and relaxed only where that promised a gain, the best other state lies 0.6 meV per Pd higher."]}}